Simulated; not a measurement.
{"material": "amorphous SiO₂/largely crystalline HfO₂ with an oxide layer of Ba, at 3.6×10¹⁴ cations/cm²", "family": "thinner and thicker dipole layers between amorphous silica and largely crystalline hafnia", "design": {"dopant": "Ba", "codopant": null, "share": 50, "cations": 4}, "added_cations_1e14_per_cm2": {"Ba": 3.63}, "method": "Learned potentials made this structure. NEP89 quenched the two films, and PET-MAD relaxed them, and then, with every mass set to 25 u, melted the middle of the stack at 5000 K, held it at 3200 K for 4.5 ps, cooled it to 1400 K in 9 ps and then to 100 K, and relaxed it. r²SCAN at 500 eV (PAW, Γ point, dipole correction) then relaxed it for up to 12 steps, towards 0.12 eV/Å. Atoms tagged 0 stayed where the potentials put them, and those tagged 2 moved as one body. The undoped stacks' and crystalline oxides' values were calculated beforehand in the DFT code, with the same PAW files. A threshold shift is the vacuum step of a blank, which is the same stack with a layer of HfO₂, less this stack's. The blank's layer has as many cations as this one. What HSE06 adds to the blank is taken from a blank with eight. No cell was tested for whether bonds still join the silica to the hafnia.", "check_against_measurements": "At this dose the method failed its check. With La, Al and Y, mean shifts from the blank were 0.165 V off, where predicting no shift gives 0.166, though the three came out in the measured order. From the stack with no layer, which wasn't the check's zero, they were 0.05 V off. The measured values were interpolated or scaled from other doses, and the other elements and quantities are unchecked at this one. No measured shift was compared for Ba.", "limits": "There is no silicon channel, gate metal or fixed charge, and the layer was put at the interface by hand. The potentials have no explicit long-range electrostatics. PET-MAD's energies favour large dipoles more than r²SCAN's do, so it probably exaggerates differences between layers. The slab's free faces can set its gap. The melt's height is fixed by an assumed volume for each oxide, which the added thickness mostly repeats.", "note": "This is one small glass. Its step scatters from glass to glass by 0.6 to 1.2 V, depending on the layer, so only the mean of many is a prediction. A state's shares are as the DFT code divides it among the atoms, and another division would give other shares.", "zero_of_the_shifts": "The blank only adds HfO₂ to HfO₂, which should shift nothing, yet its vacuum step lies 0.21 ± 0.05 V from that of the stack with no layer, for an unknown cause. So the zero of these shifts is unsure by about that much, and those from the blank were mostly more negative than the measured ones.", "threshold_shift_of_all_cells_V": {"mean": -0.871, "standard_error": 0.087, "cells": 127, "mean_from_the_stack_with_no_layer": -0.658}, "r2SCAN": {"vacuum_step_hafnia_less_silica_eV": -1.546, "slab_gap_eV": 3.839, "highest_filled_state_shares": {"Si": 0.03, "O": 0.94, "Hf": 0.01, "Ba": 0.02}, "lowest_empty_state_shares": {"Si": 0.0, "O": 0.4, "Hf": 0.6, "Ba": 0.0}, "threshold_shift_V": 0.857, "largest_force_left_eV_per_angstrom": 0.057, "dopants": {"Ba": {"effective_coordination_number": 5.55, "oxygen_bond_angstrom": 2.706, "share_of_its_oxygens_on_Si": 0.65, "share_of_its_oxygens_on_Hf": 0.55}}, "Si_O_Si_bridges": 43, "oxygens_on_one_Si": 10, "O_O_bonds": 0}, "structure_from_the_learned_potentials": {"cell_angstrom": [10.5, 10.5, 28.0], "elements": "Si O O O O O O O O O Si O Si O O Si Si Si O O O O Si O O O O O Si O O Si O O O Si Si O O O O O O O O Si O Si O O Si Si Si O Si Si Si Si O O Si O O Si O O O Si O O Si O O O Hf Hf Hf O O Hf Hf O O O O Hf O O O Hf O O Hf O O O Hf O O Hf Hf Hf O Hf O O O O Hf O Hf O O O Hf Hf O O O O Hf O Hf O Hf O O O O Hf O O O O O O O Hf O O O O Hf Hf Ba O Ba Ba O Ba O O", "tags": "10111111100010110000100100100100111111000100100010111111100011001100011121121111111122221112121212122121122122222111212221212212122211211121122211111111", "positions_angstrom": [[6.718, 4.349, 11.505], [1.604, 3.578, 8.595], [9.034, 1.525, 9.707], [10.107, 3.706, 10.428], [7.619, 5.616, 12.006], [7.546, 8.128, 11.8], [8.094, 9.644, 9.751], [5.949, 4.665, 10.118], [5.6, 9.36, 10.523], [5.848, 6.997, 8.957], [1.526, 3.075, 7.062], [8.261, 9.441, 5.33], [9.155, 2.487, 11.01], [1.726, 1.472, 6.996], [9.884, 6.876, 11.9], [0.518, 8.059, 11.894], [8.939, 3.014, 5.976], [4.393, 4.19, 7.004], [9.164, 0.213, 7.453], [5.529, 4.785, 5.945], [3.922, 0.903, 10.445], [5.599, 0.946, 6.159], [9.341, 0.075, 5.836], [0.264, 9.109, 13.05], [7.541, 5.536, 7.515], [2.897, 3.779, 6.398], [2.394, 0.821, 12.669], [0.413, 10.182, 5.574], [8.28, 0.438, 8.774], [1.991, 7.307, 12.23], [4.138, 5.215, 8.236], [7.196, 8.347, 5.963], [1.611, 5.288, 10.601], [7.27, 0.189, 12.155], [1.404, 0.468, 10.066], [8.302, 3.652, 15.675], [1.574, 9.461, 9.463], [5.608, 4.228, 12.663], [1.435, 9.415, 7.814], [3.192, 10.084, 5.926], [8.231, 4.339, 5.273], [9.82, 1.988, 12.373], [5.116, 2.912, 7.699], [6.744, 0.899, 8.489], [8.404, 6.697, 9.689], [7.1, 5.345, 5.955], [7.702, 2.66, 7.0], [7.386, 6.855, 8.458], [3.068, 8.976, 9.911], [7.171, 6.848, 5.275], [1.18, 3.806, 10.12], [4.941, 5.782, 9.514], [2.45, 1.191, 11.118], [7.662, 3.093, 11.303], [4.346, 9.983, 9.756], [8.404, 6.84, 11.289], [7.118, 9.571, 11.072], [1.708, 10.411, 6.558], [7.702, 8.119, 7.492], [9.097, 1.572, 5.185], [4.382, 4.498, 13.66], [3.037, 4.942, 12.804], [4.488, 10.1, 8.155], [6.295, 1.896, 7.297], [0.568, 8.514, 10.309], [9.599, 2.618, 15.623], [5.653, 8.899, 5.98], [4.717, 10.113, 6.546], [10.487, 3.394, 6.487], [2.057, 2.791, 11.05], [2.672, 5.983, 11.578], [4.01, 6.295, 10.732], [4.723, 5.958, 22.815], [8.962, 2.28, 19.139], [1.87, 4.323, 18.504], [6.162, 9.461, 21.288], [5.273, 2.303, 15.906], [6.332, 2.538, 19.209], [6.415, 5.632, 19.173], [5.068, 9.592, 17.022], [3.905, 6.048, 16.583], [7.049, 2.876, 14.952], [6.36, 0.804, 16.968], [5.213, 9.189, 15.142], [2.282, 5.96, 22.764], [0.912, 2.46, 21.283], [9.974, 9.46, 22.815], [5.047, 0.711, 20.997], [3.689, 5.564, 18.594], [10.222, 1.956, 17.497], [1.344, 1.019, 16.896], [10.296, 7.71, 21.0], [1.99, 7.982, 18.494], [5.048, 7.709, 21.002], [4.649, 5.763, 14.658], [10.298, 4.211, 20.999], [9.806, 6.242, 16.984], [2.282, 2.46, 22.756], [10.303, 4.223, 17.807], [8.828, 4.208, 22.392], [6.165, 2.46, 21.293], [5.027, 4.048, 18.76], [9.974, 5.959, 22.815], [7.21, 7.443, 18.465], [1.131, 9.626, 19.146], [5.047, 4.209, 21.001], [2.323, 0.708, 20.801], [3.925, 0.864, 16.578], [0.913, 5.961, 21.289], [2.282, 9.464, 22.762], [3.575, 4.208, 22.389], [7.532, 2.463, 22.771], [7.575, 4.205, 20.808], [8.867, 5.157, 15.333], [7.535, 0.821, 18.625], [8.455, 4.202, 18.967], [7.575, 0.715, 20.808], [7.724, 3.796, 17.207], [7.574, 7.71, 20.807], [4.722, 9.459, 22.812], [3.576, 0.708, 22.387], [5.613, 7.391, 17.246], [6.162, 5.959, 21.291], [2.221, 4.894, 16.587], [3.576, 7.708, 22.39], [7.532, 9.463, 22.762], [3.595, 9.557, 18.489], [2.325, 4.211, 20.802], [1.175, 6.098, 19.183], [8.827, 7.709, 22.391], [9.976, 2.458, 22.812], [10.296, 0.709, 20.997], [9.023, 0.389, 17.441], [1.094, 2.393, 19.108], [4.723, 2.457, 22.815], [8.255, 7.537, 16.759], [8.901, 6.189, 18.782], [2.565, 0.836, 18.457], [7.532, 5.961, 22.764], [3.077, 7.807, 16.679], [5.094, 4.061, 16.788], [2.325, 7.709, 20.806], [0.912, 9.46, 21.287], [8.828, 0.709, 22.391], [1.303, 2.912, 13.837], [4.073, 3.104, 14.433], [6.859, 7.226, 14.555], [8.767, 0.37, 14.004], [6.622, 9.419, 18.909], [2.611, 9.388, 14.349], [3.493, 2.771, 18.647], [0.574, 7.66, 17.092]]}, "structure_after_r2SCAN": {"cell_angstrom": [10.5, 10.5, 28.0], "elements": "Si O O O O O O O O O Si O Si O O Si Si Si O O O O Si O O O O O Si O O Si O O O Si Si O O O O O O O O Si O Si O O Si Si Si O Si Si Si Si O O Si O O Si O O O Si O O Si O O O Hf Hf Hf O O Hf Hf O O O O Hf O O O Hf O O Hf O O O Hf O O Hf Hf Hf O Hf O O O O Hf O Hf O O O Hf Hf O O O O Hf O Hf O Hf O O O O Hf O O O O O O O Hf O O O O Hf Hf Ba O Ba Ba O Ba O O", "tags": "10111111100010110000100100100100111111000100100010111111100011001100011121121111111122221112121212122121122122222111212221212212122211211121122211111111", "positions_angstrom": [[6.762, 4.263, 11.352], [1.604, 3.578, 8.595], [9.107, 1.507, 9.65], [10.143, 3.695, 10.459], [7.612, 5.546, 11.915], [7.588, 8.073, 11.745], [8.089, 9.653, 9.755], [6.042, 4.632, 9.959], [5.596, 9.305, 10.514], [5.848, 6.997, 8.957], [1.526, 3.075, 7.062], [8.261, 9.441, 5.33], [9.209, 2.434, 10.973], [1.726, 1.472, 6.996], [9.907, 6.781, 11.873], [0.544, 7.966, 11.844], [8.939, 3.014, 5.976], [4.393, 4.19, 7.004], [9.164, 0.213, 7.453], [5.529, 4.785, 5.945], [3.92, 0.856, 10.444], [5.599, 0.946, 6.159], [9.341, 0.075, 5.836], [0.268, 9.018, 12.99], [7.541, 5.536, 7.515], [2.897, 3.779, 6.398], [2.354, 0.787, 12.651], [0.413, 10.182, 5.574], [8.28, 0.438, 8.774], [2.019, 7.244, 12.2], [4.138, 5.215, 8.236], [7.196, 8.347, 5.963], [1.654, 5.284, 10.533], [7.226, 0.113, 12.188], [1.402, 0.418, 10.065], [8.415, 3.489, 15.367], [1.577, 9.42, 9.452], [5.584, 4.038, 12.403], [1.435, 9.415, 7.814], [3.192, 10.084, 5.926], [8.231, 4.339, 5.273], [9.842, 1.886, 12.323], [5.116, 2.912, 7.699], [6.744, 0.899, 8.489], [8.449, 6.683, 9.643], [7.1, 5.345, 5.955], [7.702, 2.66, 7.0], [7.386, 6.855, 8.458], [3.073, 8.928, 9.89], [7.171, 6.848, 5.275], [1.205, 3.791, 10.116], [4.977, 5.755, 9.489], [2.446, 1.151, 11.106], [7.707, 3.015, 11.197], [4.347, 9.942, 9.752], [8.436, 6.776, 11.239], [7.11, 9.533, 11.066], [1.708, 10.411, 6.558], [7.702, 8.119, 7.492], [9.097, 1.572, 5.185], [4.415, 4.297, 13.446], [3.039, 4.847, 12.724], [4.488, 10.1, 8.155], [6.295, 1.896, 7.297], [0.578, 8.439, 10.27], [9.63, 2.361, 15.421], [5.653, 8.899, 5.98], [4.717, 10.113, 6.546], [10.487, 3.394, 6.487], [2.083, 2.758, 11.018], [2.711, 5.935, 11.536], [4.088, 6.236, 10.753], [4.856, 5.708, 22.457], [9.035, 2.054, 18.734], [2.014, 4.079, 18.153], [6.295, 9.211, 20.93], [5.383, 2.04, 15.516], [6.435, 2.254, 18.847], [6.557, 5.394, 18.829], [5.192, 9.347, 16.752], [4.039, 5.842, 16.304], [7.152, 2.727, 14.663], [6.531, 0.546, 16.573], [5.24, 9.005, 14.874], [2.414, 5.71, 22.406], [1.044, 2.21, 20.925], [10.107, 9.21, 22.457], [5.18, 0.461, 20.639], [3.838, 5.305, 18.274], [10.356, 1.647, 17.198], [1.473, 0.719, 16.535], [10.429, 7.46, 20.642], [2.09, 7.747, 18.164], [5.181, 7.459, 20.643], [4.81, 5.522, 14.437], [10.43, 3.961, 20.641], [9.946, 6.012, 16.623], [2.414, 2.21, 22.398], [10.457, 3.979, 17.48], [8.96, 3.958, 22.034], [6.298, 2.21, 20.935], [5.179, 3.783, 18.407], [10.107, 5.709, 22.456], [7.358, 7.187, 18.13], [1.23, 9.384, 18.8], [5.18, 3.958, 20.642], [2.456, 0.457, 20.443], [4.061, 0.658, 16.385], [1.045, 5.71, 20.931], [2.414, 9.213, 22.403], [3.708, 3.957, 22.031], [7.665, 2.212, 22.413], [7.708, 3.955, 20.45], [9.132, 4.9, 14.937], [7.648, 0.559, 18.262], [8.635, 4.014, 18.627], [7.708, 0.465, 20.45], [7.832, 3.829, 16.866], [7.707, 7.459, 20.449], [4.855, 9.209, 22.454], [3.708, 0.458, 22.028], [5.746, 7.161, 16.921], [6.294, 5.708, 20.932], [2.363, 4.656, 16.247], [3.709, 7.458, 22.032], [7.665, 9.213, 22.403], [3.708, 9.312, 18.206], [2.458, 3.961, 20.444], [1.307, 5.852, 18.827], [8.959, 7.459, 22.033], [10.108, 2.208, 22.454], [10.429, 0.459, 20.639], [9.168, 0.07, 17.14], [1.214, 2.121, 18.76], [4.856, 2.207, 22.457], [8.379, 7.27, 16.411], [9.075, 5.992, 18.457], [2.717, 0.61, 18.125], [7.665, 5.711, 22.405], [3.21, 7.587, 16.402], [5.205, 3.741, 16.454], [2.457, 7.459, 20.448], [1.045, 9.21, 20.929], [8.96, 0.459, 22.033], [1.268, 2.931, 13.744], [4.107, 2.876, 14.158], [6.892, 7.097, 14.285], [8.871, 0.164, 13.933], [6.738, 9.168, 18.558], [2.524, 9.386, 14.357], [3.604, 2.551, 18.354], [0.708, 7.435, 16.706]]}, "run_times": ["melt and quench of 2 cells with the learned potential PET-MAD, 64 runs (152 atoms): 2,449 to 5,325 s each on 4 vCPUs (AMD EPYC, Intel Xeon).", "r²SCAN relaxation, 127 runs (152 atoms): 85 to 1,193 s each on 16 vCPUs (AMD EPYC, Intel Xeon).", "HSE06 single point, 4 runs (152 atoms): 328 to 542 s each on 16 vCPUs (AMD EPYC)."]}